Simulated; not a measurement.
{"formula": "Y5Fe2B6", "space_group": "R-3m", "property": "relaxed structure and formation energy", "method": {"name": "r²SCAN", "program": "dft", "known_error": "On magnetic metals in our tests, it missed measured formation enthalpies by 0.08 eV per atom and volumes by 2% on average. Its competing phases and elements may have used any of our builds. Put on one zero, their energies agreed within 0.13 meV per atom in nine of ten, but about one magnetic run in fifty ended in another state."}, "notes": ["A learned potential took the relaxation's first steps, and DFT finished it. No distortion of lower symmetry was looked for, except any that an order of spins or orbitals brings, so the crystal may be unstable against one.", "The hull is built from a list of measured and predicted phases of these elements, in the same method. Most of those were relaxed by a learned potential and then loosely by DFT, which in a few left the potential's cell as it was.", "In our tests the cohesive energies of 22 transition metals missed by 0.4 eV per atom on average, and a compound carries its elements' errors in proportion.", "The states at the Fermi level are averaged over about 0.1 eV.", "A label such as Y1 counts that element's sites, in the structure's order.", "The formation energy is relative to hcp Y (ferromagnetic in r²SCAN, unlike the real metal; the moments lower that metal by about 40 meV per Y atom), ferromagnetic bcc Fe and α-rhombohedral B.", "Our list of phases has no other structure of this formula, so none was compared.", "r²SCAN puts the magnetic metals Cr, Fe and Co too low in energy beside many of their compounds, so one that has been made can seem unstable, most of all where that element is among its competing phases. In our tests, the formation energies of CoSb, Co₂P, Zr₂Co, HfCo₂, FeGe, FeSi and Cr₃Si lay about 0.1 to 0.2 eV per atom above measured ones, but those of Pt's alloys with Cr or Fe (CrPt₃, FePt, FePt₃ and Fe₃Pt) lay about as far below.", "r²SCAN can give a metal moments that are too large, or that the real one lacks, and can choose the wrong order."], "caution": "Some of these results are doubtful; see the notes after them.", "values": {"formation_energy_eV_per_atom": -0.44, "energy_above_hull_meV_per_atom": 2, "cohesive_energy_eV_per_atom": 5.6, "band_gap_eV": 0.0, "states_at_fermi_level_per_eV_per_atom": 0.38, "unenhanced_sommerfeld_coefficient_mJ_per_K2_per_mol_of_atoms": 0.88, "density_g_per_cm3": 5.11, "volume_Å3_per_atom": 15.52, "magnetic_order": "antiferromagnetic", "kind_of_order_is_decided_in_this_method": false, "net_moment_μB_per_formula_unit": 0.0, "dimensions_of_bonding": 3, "is_polar": false, "nearest_neighbours_Å": {"B–B": 1.79, "Fe–B": 2.13, "Y–B": 2.65, "Y–Fe": 2.86}, "neighbours": {"Y1": "2 Fe at 2.86 Å (180° apart)", "Y2": "6 B at 2.67 Å, 4 Fe (1 at 3.09 and 3 at 3.23 Å) and 3 Y at 3.12 Å", "Y3": "6 B at 2.65 Å, 3 Y at 3.12 Å and 3 Fe at 3.23 Å", "Fe": "6 B at 2.13 Å and 8 Y (1 at 2.86, 1 at 3.09 and 6 at 3.23 Å)", "B": "3 B (2 at 1.79 and 1 at 1.82 Å), 2 Fe at 2.13 Å and 4 Y (2 at 2.65 and 2 at 2.67 Å)"}, "shortest_distances_of_other_pairs_Å": {"Fe–Fe": 3.85}, "lowest_mixture_of_other_formulas": [{"formula": "YB2", "space_group": "P6/mmm", "share_of_atoms": 0.676, "formation_energy_eV_per_atom": -0.629, "structure_is_from": "the Materials Project"}, {"formula": "Y2Fe14B", "space_group": "P4_2/mnm", "share_of_atoms": 0.187, "formation_energy_eV_per_atom": -0.089, "structure_is_from": "the Materials Project"}, {"formula": "Y", "share_of_atoms": 0.137}], "energy_above_that_mixture_meV_per_atom": 2}, "structure": {"cell": {"a": 5.406, "c": 23.92}, "sites": [["Y", "3a", 0, 0, 0], ["Y", "6c", 0, 0, 0.2488], ["Y", "6c", 0, 0, 0.4185], ["Fe", "6c", 0, 0, 0.1194], ["B", "18g", 0.332, 0, 0.5]], "relaxed_in": "r²SCAN", "before_relaxation": {"source": "a guess, made by putting other elements into another crystal's structure, and relaxing or resizing it with learned potentials", "space_group": "R-3m", "cell": {"a": 5.4, "c": 23.527}, "sites": [["Y", "3a", 0, 0, 0], ["Y", "6c", 0, 0, 0.2504], ["Y", "6c", 0, 0, 0.4166], ["Fe", "6c", 0, 0, 0.1192], ["B", "18g", 0.3335, 0, 0.5]]}}, "notes_on_the_results": {"notes": ["The relaxed crystal is itself among the listed phases, one built by analogy with a form of Ce₅Fe₂B₆.", "The magnetic order is undecided, since the lowest states are too close to rank with confidence.", "Against the structure on which the magnetic orders were first compared, the lowest one's relaxation strains the crystal by up to 1.3%."]}, "run_times": {"relaxation_and_ground_state": ["The learned potential PET-OMat, first guess at the structure, which DFT may not use (13 atoms): 11 s on 4 vCPUs (AMD EPYC).", "r²SCAN single point, 6 runs (13 atoms): from 11 s (49 k-points, spin-polarised) to 29 s (256 k-points, spin-polarised, light settings) on 4 vCPUs (AMD EPYC), summing to 1.8 min.", "r²SCAN single point, 14 runs (spin-polarised): from 9 s (13 atoms, 256 k-points, light settings) to 77 s (52 atoms, 64 k-points, light settings) on 16 vCPUs (AMD EPYC), summing to 5.9 min.", "r²SCAN relaxation, 2 runs (spin-polarised): 13 s (13 atoms, 196 k-points, 6 steps) and 20 s (26 atoms, 98 k-points, 5 steps) on 16 vCPUs (AMD EPYC).", "r²SCAN single point with band energies (26 atoms, 392 k-points, bands at 88 k-points, spin-polarised): 61 s on 16 vCPUs (AMD EPYC).", "Together these used 2.1 vCPU-hours."]}}